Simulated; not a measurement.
{"formula": "CaAgIn", "space_group": "Imm2", "property": "orbital make-up of the electronic states", "method": {"name": "r²SCAN, with Löwdin's projections of the states", "program": "our DFT code", "known_error": "In our tests on 61 crystals, our DFT code and VASP agreed within 0.05 eV on a centre and 1 point on a share nine times in ten, but another choice of orbitals often changes a share by 10 to 60% of itself, and typically moves a centre by 0.1 eV, or by 0.3 for an early metal's d and 0.7 for a metal's p."}, "notes": ["Our DFT code projects the states on free atoms' orbitals, made orthogonal by Löwdin's method, and our own script averages over energy, so counts and shares are approximate.", "A shell's centre is the mean energy of the middle 80% of its filled states, over all its element's atoms, and its marks are the means around their 10% and 90% points. Its count includes its share of the bonds, so a formally empty shell has one too.", "Energies are from the Fermi level, and states are counted down to −12 eV, or −17 for In 5s and In 5p. A shell may have gaps between its marks, so its centre is a mean and needn't be a level. Weight in a distant band can pull a mark far out, and the centre too.", "Densities of states are of both spins, and are converged to about 5%, except beside narrow peaks and in dips. Those at the Fermi level are averaged over about 0.1 eV, so beside a steep edge they take in its tail.", "The rest of the states lies in shells that aren't named, such as most elements' outer s, or in no orbital, as between the atoms. Most metals' empty p shells aren't projected on, so their neighbours' counts and shares take in part of that weight.", "The empty d shell of Ca is projected on for the shares, and not for the counts.", "The d shell of Ca is wide enough to take in part of the neighbours' states, so its weight at the Fermi level can be too high.", "These states are calculated without spin–orbit coupling, which would split In 5p."], "structure": {"cell": {"a": 4.832, "b": 7.577, "c": 8.174}, "sites": [["Ca", "2a", 0, 0, 0], ["Ca", "2b", 0, 0.5, 0.0939], ["Ag", "4d", 0, 0.1992, 0.3808], ["In", "4d", 0, 0.3025, 0.7099]], "relaxed_in": "r²SCAN", "starting_structure": "a calculated one from the Open Quantum Materials Database"}, "values": {"filled_shells": {"Ag 4d": {"electrons_per_atom": 9.8, "centre_eV": -4.94, "lower_mark_eV": -5.4, "upper_mark_eV": -4.3}, "In 5s": {"electrons_per_atom": 1.5, "centre_eV": -5.5, "lower_mark_eV": -7.3, "upper_mark_eV": -1.8}, "In 5p": {"electrons_per_atom": 3.0, "centre_eV": -1.83, "lower_mark_eV": -5.1, "upper_mark_eV": -0.3}}, "states_at_the_fermi_level_per_eV_per_atom": 0.48, "mean_states_per_eV_per_atom_in_ranges_from_the_fermi_level": {"−1.5 to 0 eV": 0.49, "−0.3 to 0 eV": 0.53, "0 to 0.3 eV": 0.4, "0 to 1.5 eV": 0.4}, "shares_at_the_fermi_level_percent": {"In 5p": 56, "Ca 3d": 28, "Ag 4d": 4, "In 5s": 3, "the rest": 9}, "states_at_the_fermi_level_per_eV_per_atom_of_its_element": {"Ca 3d": 0.41, "Ag 4d": 0.051, "In 5s": 0.042, "In 5p": 0.81}}, "ground_state": {"method": "r²SCAN", "program": "our DFT code", "energy_above_hull_meV_per_atom": 0, "magnetic_order": "none"}, "notes_on_the_results": {"notes": ["Within 1.5 eV of the Fermi level the density of states, per eV and atom and averaged over about 0.1 eV, is highest (0.61) at +1.15 eV. Within 1.5 eV of the Fermi level it is lowest (0.30) at +0.35 eV."]}, "run_times": {"this_property": ["Our DFT code, r²SCAN single point with density of states, 2 runs (6 atoms, 9×9×9 k-mesh, 16×16×16 k-mesh for the density of states): 48 to 53 s each on 16 vCPUs (AMD EPYC).", "Of these, the runs added for the analysis of the shells (methods run: r²SCAN) used 13 vCPU-minutes.", "Of these, the runs added for the analysis of the Fermi level (methods run: r²SCAN) used 14 vCPU-minutes.", "A calculation may also rest on runs that weren't added for it."]}}